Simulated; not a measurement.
{"formula": "RuC4O4", "space_group": "Ibam", "property": "point defect", "of": {"defect": "C vacancy", "site": ["C", "8j", 0.2578, 0.9403, 0]}, "method": {"name": "DD-RSH-CAM supercell at one k-point, with the atoms held where r²SCAN+rVV10 left them after a search in PBEsol, and corrected for its size", "program": "VASP 6.6.1, with our DFT code for the band gap and the permittivities, and pydefect 0.10.1 for the correction"}, "notes": ["Charges from +2 to −2 were calculated, in a supercell of 90 atoms whose images lie 11.6 Å apart. There, at one mean-value k-point, away from Γ, VASP relaxed 13 defect structures with PBEsol, and then, with r²SCAN+rVV10, the best at each charge that the defect held. A relaxation stops, often at its first step in the second functional, once it is predicted to gain under 4 meV more in the first or 8 meV in the second, and that gain is counted. One that runs out of steps may have up to 50 meV left. The size correction (after Kumagai and Oba) uses a static permittivity of 3.4 to 11.5 by axis. Of two sites it is on the one that is lowest at a charge of 0, by 0.11 eV in PBEsol. Its other charges were started only there, and on another site its levels may differ.", "The remaining notes are on the crystal's structure and ground state.", "The gap in r²SCAN+rVV10 is typically 20 to 30% too narrow, by our tests."], "caution": "Some of these results are doubtful; see the notes after them.", "values": {"stable_charges": null, "transition_levels": null}, "structure": {"cell": {"a": 6.768, "b": 13.975, "c": 5.726}, "sites": [["Ru", "4c", 0, 0, 0], ["C", "8j", 0.1211, 0.1257, 0], ["C", "8j", 0.2578, 0.9403, 0], ["O", "8j", 0.0904, 0.4045, 0], ["O", "8j", 0.1923, 0.1998, 0]], "relaxed_in": "r²SCAN+rVV10", "starting_structure": "a calculated one from the Materials Project"}, "ground_state": {"method": "r²SCAN+rVV10", "program": "our DFT code", "energy_above_hull_meV_per_atom": 230, "magnetic_order": "none"}, "notes_on_the_results": {"notes": ["VASP then ran DD-RSH-CAM on five of the defect's structures and on the perfect cell, with the atoms held. Those are the states that were stable in r²SCAN or might become so, and the hybrid hasn't tested any other charge. The valence-band top is the perfect cell's highest level, moved by r²SCAN's step from its k-point to the true top, and the gap of 4.3 eV is DD-RSH-CAM's by our DFT code. DD-RSH-CAM's share of exact exchange falls from 100% at short range to 28% at long range, which is the inverse of the crystal's electronic permittivity, and is half way between at 0.4 Å. Where a band edge is made of d levels whose shell isn't full, DD-RSH-CAM's gap can be far too wide: by 1 to 3 eV in the monoxides from MnO to NiO (Liu et al., 2020, J. Phys.: Condens. Matter 32, 015502). In our tests it is 0.7 eV too wide in TiO₂, whose shell is empty, and in LiCoO₂, whose cobalt has no moment, it is 6.5 eV where HSE06 gives 4.2.", "Its levels in DD-RSH-CAM aren't settled, since at a charge of +1 a carrier has a wide orbital, which in so small a cell gains up to 0.4 eV too much by exchange with itself.", "Counting from the valence-band top, the study from r²SCAN+rVV10's energies, in HSE06's gap of 3.1 eV, has (0/−1) at 1.17 eV; (−1/−2) at 1.94 eV. That puts (0/−1) 1.94 eV and (−1/−2) 1.17 eV below HSE06's conduction-band bottom.", "These further numbers aren't settled. By DD-RSH-CAM's own states, at +2, +1, 0, −1 and −2, (+1/0) lies 0.51 eV above the valence-band top, (0/−1) lies 1.91 eV above the valence-band top and (−1/−2) lies 1.63 eV below the conduction-band bottom. The energy of so spread a hole depends on the cell. At its one k-point, the perfect crystal's highest filled level lies 0.07 eV below the valence-band top, and the hole gains up to 0.45 eV by exchange with itself."], "on_the_method": {"known_error": "This sort of defect wasn't checked systematically, but donors' levels deeper than 0.1 eV were 0.4 eV from measured ones on average, and anion vacancies' 0.2 eV."}}, "run_times": {"this_property": ["Our DFT code, r²SCAN DFPT permittivity and Born charges with their ground state (18 atoms, 72 k-points, further k-points of its own for the field's response): 13 s on 16 vCPUs (AMD EPYC).", "Our DFT code, RPA@r²SCAN dielectric matrix at one q-point with its ground state (18 atoms, 4 k-points, 1,130 empty bands, 150 eV screening cutoff): 23 s on 16 vCPUs (AMD EPYC).", "Our DFT code, DD-RSH-CAM single point (18 atoms, 32 k-points): 44 s on 16 vCPUs (Intel Xeon).", "Our DFT code, DD-RSH-CAM's screened stand-in single point with band energies (18 atoms, 32 k-points, bands at 1 k-point): 68 s on 16 vCPUs (AMD EPYC).", "Our DFT code, r²SCAN single point, 2 runs (18 atoms): 6 s (32 k-points) and 21 s (147 k-points) on 4 vCPUs.", "Our DFT code, r²SCAN single point with band energies (18 atoms, 32 k-points, bands at 62 k-points): 7 s on 16 vCPUs (AMD EPYC).", "Our DFT code, r²SCAN single point with band energies (18 atoms, 32 k-points, bands at 15 k-points): 20 s on 4 vCPUs (Intel Xeon).", "Our DFT code, HSE06 single point with band energies (18 atoms, 32 k-points, bands at 1 k-point): 43 s on 16 vCPUs (AMD EPYC).", "Our DFT code, r²SCAN single point with band energies (18 atoms, 75 k-points, bands at 4 k-points): 10 s on 4 vCPUs (Intel Xeon 6975P-C).", "Our DFT code, r²SCAN DFPT Γ-point phonons, permittivity and Born charges with their ground state (18 atoms, 72 k-points, further k-points of its own for the field's response): 41 s on 16 vCPUs (AMD EPYC).", "pydefect, finite-size charge corrections, 21 runs: 2 to 4 s each on 4 vCPUs, summing to 52 s.", "Its runs, timed or not, include those on the perfect crystal, and the semilocal search for the defect's structures."]}}